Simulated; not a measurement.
{"formula": "Mn4Pd4Pt5", "space_group": "I4/m", "property": "relaxed structure and formation energy", "method": {"name": "r²SCAN", "program": "our DFT code", "known_error": "On magnetic metals in our tests, it missed measured formation enthalpies by 0.08 eV per atom and volumes by 2% on average. Its competing phases and elements may have used any of our builds. Put on one zero, their energies agreed within 0.13 meV per atom in nine of ten, but about one magnetic run in fifty ended in another state."}, "notes": ["A learned potential took the relaxation's first steps, and DFT finished it. No distortion of lower symmetry was looked for, except any that an order of spins or orbitals brings, so the crystal may be unstable against one.", "The values with spin–orbit coupling rest on a further run, with no atom moved and the spins started along c. All the others leave it out. In our tests on six compounds, our DFT code and VASP differed by 0.01 eV per atom on average in the coupling's effect on the formation energy.", "The hull is built from a list of measured and predicted phases of these elements, in the same method. Most of those were relaxed by a learned potential and then loosely by DFT, which in a few left the potential's cell as it was.", "In our tests the cohesive energies of 22 transition metals missed by 0.4 eV per atom on average, and a compound carries its elements' errors in proportion.", "The states at the Fermi level are averaged over about 0.1 eV.", "A label such as Pt1 counts that element's sites, in the structure's order.", "The formation energy is relative to antiferromagnetic δ-Mn (lower in r²SCAN than its usual form), fcc Pd (ferromagnetic in r²SCAN, unlike the real metal; the moments lower that metal by about 10 meV per Pd atom) and fcc Pt.", "Our list of phases has no other structure of this formula, so none was compared.", "r²SCAN can give a metal moments that are too large, or that the real one lacks, and can choose the wrong order."], "values": {"formation_energy_eV_per_atom": -0.493, "energy_above_hull_meV_per_atom": 19, "cohesive_energy_eV_per_atom": 4.93, "band_gap_eV": 0.0, "states_at_fermi_level_per_eV_per_atom": 0.55, "unenhanced_sommerfeld_coefficient_mJ_per_K2_per_mol_of_atoms": 1.29, "density_g_per_cm3": 13.89, "volume_Å3_per_atom": 14.9, "magnetic_order": "antiferromagnetic", "kind_of_order_is_decided_in_this_method": true, "net_moment_μB_per_formula_unit": 0.0, "formation_energy_with_spin_orbit_eV_per_atom": -0.477, "band_gap_with_spin_orbit_eV": 0.0, "states_at_fermi_level_with_spin_orbit_per_eV_per_atom": 0.57, "dimensions_of_bonding": 3, "is_polar": false, "nearest_neighbours_Å": {"Mn–Pt": 2.7, "Mn–Pd": 2.71}, "neighbours": {"Mn": "6 Pt at 2.70 to 2.78 Å, 4 Pd (2 at 2.71, 1 at 2.74 and 1 at 2.79 Å) and 2 Mn at 2.87 Å [cuboctahedron]", "Pd": "4 Mn (2 at 2.71, 1 at 2.74 and 1 at 2.79 Å), 3 Pt (2 at 2.74 and 1 at 2.77 Å) and 5 Pd (4 at 2.80 and 1 at 2.84 Å) [cuboctahedron]", "Pt1": "4 Mn at 2.72 Å and 8 Pt at 2.79 Å [cuboctahedron]", "Pt2": "5 Mn (2 at 2.70, 1 at 2.71 and 2 at 2.78 Å), 3 Pd (2 at 2.74 and 1 at 2.77 Å) and 4 Pt (2 at 2.79 and 2 at 2.81 Å) [cuboctahedron]"}, "lowest_mixture_of_other_formulas": [{"formula": "MnPdPt", "space_group": "P4/mmm", "share_of_atoms": 0.692, "formation_energy_eV_per_atom": -0.532, "structure_is_from": "our own calculations"}, {"formula": "MnPdPt2", "space_group": "P4/mmm", "share_of_atoms": 0.308, "formation_energy_eV_per_atom": -0.466, "structure_is_from": "Alexandria"}], "energy_above_that_mixture_meV_per_atom": 19}, "structure": {"cell": {"a": 9.952, "c": 3.912}, "sites": [["Mn", "8h", 0.1461, 0.2306, 0], ["Pd", "8h", 0.0828, 0.6161, 0], ["Pt", "2a", 0, 0, 0], ["Pt", "8h", 0.3063, 0.4508, 0]], "relaxed_in": "r²SCAN", "before_relaxation": {"source": "a calculated one from the Alexandria database", "space_group": "I4/m", "cell": {"a": 9.984, "c": 3.959}, "sites": [["Mn", "8h", 0.1416, 0.2308, 0], ["Pd", "8h", 0.0855, 0.6155, 0], ["Pt", "2a", 0, 0, 0], ["Pt", "8h", 0.3077, 0.4457, 0]]}}, "run_times": {"relaxation_and_ground_state": ["The learned potential PET-OMat, first guess at the structure, which DFT may not use (13 atoms): 18 s on 4 vCPUs (Intel Xeon).", "Our DFT code, r²SCAN single point (13 atoms, 48 k-points, spin-polarised): 28 s on 4 vCPUs (Intel Xeon).", "Our DFT code, r²SCAN single point, 13 runs (spin-polarised): from 14 s (13 atoms, 320 k-points, light settings) to 78 s (26 atoms, 160 k-points, light settings) on 16 vCPUs (Intel Xeon), summing to 9.6 min.", "Our DFT code, r²SCAN relaxation, 2 runs (spin-polarised): 26 s (13 atoms, 192 k-points, 6 steps) and 36 s (26 atoms, 108 k-points, 5 steps) on 16 vCPUs (Intel Xeon).", "Our DFT code, r²SCAN single point with band energies (26 atoms, 224 k-points, bands at 104 k-points, spin-polarised): 2.4 min on 16 vCPUs (Intel Xeon).", "Our DFT code, r²SCAN single point with density of states (26 atoms, 72 k-points, 576-point k-mesh for the density of states, spin-polarised): 62 s on 16 vCPUs (Intel Xeon).", "Our DFT code, r²SCAN+SOC single point with density of states (26 atoms, 72 k-points, 576-point k-mesh for the density of states): 3.5 min on 16 vCPUs (Intel Xeon).", "Together these used 4.7 vCPU-hours."]}}